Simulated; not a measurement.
{"formula": "CsRbNpBr6", "space_group": "P-31c", "property": "orbital make-up of the electronic states", "method": {"name": "r²SCAN+U (U = 1 eV on Np), with Löwdin's projections of the states", "program": "dft", "known_error": "We haven't tested it with a U on an f shell, and without a U another choice of orbitals often changes a share by 10 to 60% of itself, and typically moves a centre by 0.1 eV, or by 0.3 for an early metal's d and 0.7 for a metal's p."}, "notes": ["The DFT code projects the states on free atoms' orbitals, made orthogonal by Löwdin's method, and our own script averages over energy, so counts and shares are approximate.", "A shell's centre is the mean energy of the middle 80% of its filled states, over all its element's atoms, and its marks are the means around their 10% and 90% points. Its count includes its share of the bonds, so a formally empty shell has one too.", "Energies are from the valence-band top, and states are counted down to −12 eV, or −17 for Cs 5p, Rb 4p, Np 6d and Br 4p. A shell may have gaps between its marks, so its centre is a mean and needn't be a level. Weight in a distant band can pull a mark far out, and the centre too.", "The U lowers the filled states of the shell that it acts on and raises the empty ones, so these figures depend on its size.", "In reality the 5f states of Np are much changed by spin–orbit coupling and by correlation, which are left out, so their figures are only a rough guide.", "The shares of the highest filled and the lowest empty state are means over any states that are degenerate with them. Those within 0.3 eV can differ, since a flatter band nearby can outweigh that state.", "The rest of the states lies in shells that aren't named, such as most elements' outer s, or in no orbital, as between the atoms. Most metals' empty p shells aren't projected on, so their neighbours' counts and shares take in part of that weight.", "The empty d shell of Cs isn't projected on, so the other atoms' shares take in part of that weight.", "The d shell of Np is wide enough to take in part of the neighbours' states, so its weight in the filled states can be too high.", "These states are calculated without spin–orbit coupling, which would split Br 4p, Cs 5p and Rb 4p.", "The remaining notes are on the crystal's structure and ground state.", "The ground state's moments on neptunium are the spins alone, without the orbital moments that spin–orbit coupling brings. The real moments on neptunium, and their order, may be quite different, or they may vanish.", "r²SCAN+U can choose the wrong magnetic order, or give one to a crystal that really has none."], "caution": "The crystal's structure or ground state is in some doubt; see the notes after the results.", "values": {"filled_shells": {"Cs 5p": {"electrons_per_atom": 6.0, "centre_eV": -6.7, "lower_mark_eV": -6.7, "upper_mark_eV": -6.7}, "Rb 4p": {"electrons_per_atom": 6.0, "centre_eV": -9.56, "lower_mark_eV": -9.6, "upper_mark_eV": -9.5}, "Np 6d": {"electrons_per_atom": 2.2, "centre_eV": null, "lower_mark_eV": null, "upper_mark_eV": -1.5}, "Np 5f": {"electrons_per_atom": 3.8, "centre_eV": -1.02, "lower_mark_eV": -1.5, "upper_mark_eV": -0.2}, "Br 4p": {"electrons_per_atom": 5.4, "centre_eV": -1.2, "lower_mark_eV": -2.2, "upper_mark_eV": -0.3}}, "shares_within_0.3_eV_of_the_valence_band_top_percent": {"Br 4p": 79, "Np 5f": 20, "the rest": 1}, "shares_within_0.3_eV_of_the_conduction_band_bottom_percent": {"Np 5f": 83, "Br 4p": 15, "the rest": 2}, "shares_of_the_highest_filled_state_percent": {"Br 4p": 81, "Np 5f": 19}, "shares_of_the_lowest_empty_state_percent": {"Np 5f": 86, "Br 4p": 12, "the rest": 2}, "other_spins_edge_below_the_valence_band_top_eV": 0.19, "other_spins_edge_above_the_conduction_band_bottom_eV": 0.79, "top_and_bottom_have_opposite_spins": false}, "structure": {"cell": {"a": 8.649, "c": 12.212}, "sites": [["Cs", "2c", "1/3", "2/3", 0.25], ["Rb", "2b", 0, 0, 0], ["Np", "2d", "2/3", "1/3", 0.25], ["Br", "12i", 0.0754, 0.3991, 0.6195]], "relaxed_in": "r²SCAN+U (U = 1 eV on Np)", "starting_structure": "a calculated one from the Alexandria database"}, "ground_state": {"method": "r²SCAN+U", "program": "dft", "energy_above_hull_meV_per_atom": 50, "magnetic_order": "ferromagnetic", "kind_of_order_is_decided_in_this_method": false}, "notes_on_the_results": {"notes": ["Part of Np 6d lies far down, among the s bands, which pull its lower mark down to −13.5 eV, and can pull its centre too, which comes out at −3.50 eV, so neither is given as a value.", "The highest energy at which Cs 5p holds most of the states is −6.67 eV, and the next band begins 4.00 eV above that. The highest energy at which Rb 4p holds most of the states is −9.52 eV, and the next band begins 2.80 eV above that.", "The remaining notes are on the crystal's structure and ground state.", "The magnetic order is undecided, since the lowest states are too close to rank with confidence. The spins lie 7.9 Å or more apart and hardly couple, so they would be paramagnetic at all but the lowest temperatures.", "The gap depends on the order: in r²SCAN+U and on the same k-points, another state, with opposed spins and no net moment, has a gap that is 0.12 eV wider.", "The electrons with a U may settle in several states, and this is the lowest that a search found in this cell."]}, "run_times": {"this_property": ["r²SCAN+U single point with density of states (18 atoms, 48 k-points, 320-point k-mesh for the density of states, spin-polarised): 2.5 min on 16 vCPUs (Intel Xeon)."]}}